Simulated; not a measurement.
{"formula": "Sr2Ag12Ga5", "space_group": "R-3m", "property": "plasma frequency and Fermi velocity", "method": {"name": "r²SCAN", "program": "The DFT code and BoltzTraP2 26.3.1", "known_error": "In our tests on 28 metals, its plasma frequencies missed the measured ones by 13% in the median and were mostly too high, most of all in the magnets Fe and FeSn, at 1.7 and 2.6 times the measured."}, "notes": ["BoltzTraP2 interpolated the bands from 1243 irreducible k-points. The sums over the Fermi surface are at 300 K, without spin–orbit coupling. The plasma frequency is Drude's, unscreened. All electrons are taken to have one mean free path λ, which isn't calculated. Correlations that make electrons heavier are left out."], "structure": {"cell": {"a": 9.582, "c": 13.886}, "sites": [["Sr", "6c", 0, 0, 0.3419], ["Ag", "18f", 0.2995, 0, 0], ["Ag", "18h", 0.1625, 0.8375, 0.1815], ["Ga", "6c", 0, 0, 0.0919], ["Ga", "9d", 0.5, 0, 0.5]], "relaxed_in": "r²SCAN", "starting_structure": "a calculated one from the Alexandria database"}, "values": {"plasma_frequency_eV": 3.98, "rms_fermi_velocity_1e5_m_per_s": 6.51, "resistivity_times_mean_free_path_1e-16_ohm_m2": 21.8, "lowest_plasma_frequency_eV": 3.85, "highest_plasma_frequency_eV": 4.24, "resistivity_times_mean_free_path_along_best_axis_1e-16_ohm_m2": 20.2, "resistivity_times_mean_free_path_along_worst_axis_1e-16_ohm_m2": 22.6}, "ground_state": {"method": "r²SCAN", "program": "dft", "energy_above_hull_meV_per_atom": 52, "magnetic_order": "none"}, "notes_on_the_results": {"notes": ["The plasma frequency is 3.85 eV in the ab plane and 4.24 along c, with a root mean square of 3.98. On their own k-mesh, these sums have 0.28 states per eV and atom at the Fermi level.", "The resistivity times λ is 22.6 × 10⁻¹⁶ Ω m² in the ab plane and 20.2 along c, with a harmonic mean of 21.8."]}, "run_times": {"this_property": ["r²SCAN single point with band energies, 10 runs (19 atoms, 112 k-points): from 15 s (bands at 31 k-points) to 3.0 min (bands at 512 k-points) on 16 vCPUs (Intel Xeon), summing to 17 min.", "BoltzTraP2, band interpolation and Boltzmann transport, 5 runs (19 atoms, 7 bands): from 3 s (31 irreducible k-points) to 11 s (1,243 irreducible k-points) on 4 vCPUs (AMD EPYC), summing to 30 s.", "Together these used 4.5 vCPU-hours."]}}